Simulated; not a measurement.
{"formula": "Cs3AcU2S9", "space_group": "P-3m1", "property": "electric field gradients and quadrupole couplings", "method": {"name": "r²SCAN+rVV10", "program": "dft", "known_error": "In our tests on 74 crystals, 83 quadrupole couplings of various elements lay typically 10% from the measured ones, and within 25% four times in five, though small ones can be far off."}, "notes": ["The gradients are for atoms at rest. Vzz is the tensor's principal value of largest size. A coupling is the size of eQVzz/h, for the isotope's tabulated quadrupole moment Q (Stone, IAEA, INDC(NDS)-0833, 2021). A site's number counts its element's sites in the structure's order.", "Spin–orbit coupling is left out, which can move the gradients at and beside U. In our tests it moved some heavy elements' by next to nothing, and Bi's in Bi₂Se₃ by over half.", "We haven't compared a gradient at Ac with measurement, so the known error doesn't cover it.", "The remaining notes are on the crystal's structure and ground state.", "The ground state's two gaps alone don't show whether spin–orbit coupling has inverted the bands.", "With spin–orbit coupling a gap in r²SCAN+rVV10 is usually too narrow, unless the bands are inverted, so it needn't be nearer the real one than the gap without."], "caution": "The crystal's structure or ground state is in some doubt; see the notes after the results.", "structure": {"cell": {"a": 7.533, "c": 9.304}, "sites": [["Cs", "1a", 0, 0, 0], ["Cs", "2d", "1/3", "2/3", 0.3351], ["Ac", "1b", 0, 0, 0.5], ["U", "2d", "1/3", "2/3", 0.8434], ["S", "3e", 0.5, 0, 0], ["S", "6i", 0.178, 0.822, 0.6884]], "relaxed_in": "r²SCAN+rVV10", "starting_structure": "a calculated one from the Alexandria database"}, "values": {"sites": {"Cs1": {"Vzz_1e21_V_per_m2": 0.59, "asymmetry": 0.0, "isotope": "133Cs", "quadrupole_coupling_size_MHz": 0.049, "highest_NQR_line_MHz": 0.01}, "Cs2": {"Vzz_1e21_V_per_m2": 0.011, "asymmetry": 0.0, "isotope": "133Cs", "quadrupole_coupling_size_MHz": 0.0009, "highest_NQR_line_MHz": 0.0002}, "Ac": {"Vzz_1e21_V_per_m2": -6.0, "asymmetry": 0.0}, "U": {"Vzz_1e21_V_per_m2": null}, "S1": {"Vzz_1e21_V_per_m2": 1.65, "asymmetry": 0.03, "Vzz_axis": "at 14° to its shortest bond (to U)", "isotope": "33S", "quadrupole_coupling_size_MHz": 2.77, "highest_NQR_line_MHz": 1.38}, "S2": {"Vzz_1e21_V_per_m2": -1.1, "asymmetry": 0.05, "Vzz_axis": "at 13° to its shortest bond (to U)", "isotope": "33S", "quadrupole_coupling_size_MHz": 1.84, "highest_NQR_line_MHz": 0.92}}}, "ground_state": {"method": "r²SCAN+rVV10", "program": "dft", "energy_above_hull_meV_per_atom": 57, "magnetic_order": "none"}, "notes_on_the_results": {"notes": ["In 10²¹ V/m², Vzz comes out as +4.04 (asymmetry 0.00) at U. That isn't given as a value, since the f shell may be partly filled, and this calculation can't be relied on for which of its orbitals are filled.", "By Löwdin's projections, S1's p orbital along the axis of Vzz holds 1.38 electrons, and the two across it 1.51 each on average; S2's p orbital along the axis of Vzz holds 1.45 electrons, and the two across it 1.51 each on average. These counts move charge from anions to cations, so they compare only between sites with like neighbours, and to about 0.03 electron. In our tests an imbalance of under 0.2 electron followed the gradient poorly.", "The remaining notes are on the crystal's structure and ground state.", "At its size, the gap in r²SCAN+rVV10 is typically 20 to 40% too narrow, by our tests, and can be under half the real one."]}, "run_times": {"this_property": ["r²SCAN+rVV10 single point with electric field gradients (15 atoms, 100 k-points): 1.9 min on 4 vCPUs (Intel Xeon).", "r²SCAN+rVV10 single point (15 atoms, 100 k-points): 1.9 min on 4 vCPUs (Intel Xeon).", "Together these used 15 vCPU-minutes."]}}